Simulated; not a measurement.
{"formula": "Na2BaFeV2O8", "space_group": "C2/m", "property": "infrared spectrum", "method": {"name": "r²SCAN+U (U = 2.5 eV on Fe and 1 eV on V), from the harmonic vibrations at Γ and the Born charges, with those charges from Berry phases, and with the electronic permittivity in HSE06", "program": "dft", "known_error": "In our tests of r²SCAN on 200 measured infrared and Raman lines of 41 crystals, half of the frequencies were within 1.6% and nine in ten within 7%, soft ones worst, but no intensity was compared with a measurement; none of those tests was on a magnet."}, "notes": ["In our tests HSE06's electronic permittivity was 5% below the measured one in MnO, and 7 to 25% below PBEsol+U's in four oxides.", "By symmetry, the optical modes are 11Ag + 7Bg, seen in Raman spectra alone; and 8Au + 13Bu, seen in infrared spectra alone.", "Only a few kinds of bond are examined in naming a mode's motion, so it may also stretch others.", "The lines are at their harmonic, transverse frequencies, and a negative one is imaginary. Stability away from Γ wasn't calculated. Intensities are areas, averaged over directions and for a mole of the formula as it's written. A relative one has the largest as 100, and is null where symmetry forbids the line. Brackets give the direction of the field that is absorbed. Only the main shares of the kinetic energy are given.", "The remaining notes are on the crystal's structure and ground state.", "In our tests on oxides, the gap in r²SCAN with a U missed measured ones by 0.5 eV on average, and was about as often too wide as too narrow.", "r²SCAN+U can choose the wrong magnetic order, or give one to a crystal that really has none.", "With a U, an order of the d orbitals can distort a crystal far more than it really does."], "caution": "Some of these results are doubtful; see the notes after them.", "values": {"infrared_active_lines": 21, "strongest_line_cm-1": null, "as_calculated_for_the_unstable_structure": {"strongest_line_cm-1": 806, "its_intensity_km_per_mol": 2668, "total_intensity_km_per_mol": 9221, "highest_polar_longitudinal_frequency_cm-1": 951, "lines": [{"frequency_cm-1": -133, "symmetry": "Bg", "relative_intensity": null, "raman_active": true, "kinetic_energy": "O 68%, V 31%", "motion": "shifts VO₄ groups"}, {"frequency_cm-1": -115, "symmetry": "Bg", "relative_intensity": null, "raman_active": true, "kinetic_energy": "O 100%", "motion": "turns VO₄ groups"}, {"frequency_cm-1": -29, "symmetry": "Au (∥ b)", "relative_intensity": 2, "raman_active": false, "kinetic_energy": "O 79%", "motion": "turns VO₄ groups"}, {"frequency_cm-1": 31, "symmetry": "Bu (⊥ b)", "relative_intensity": 1, "raman_active": false, "kinetic_energy": "Na 50%, Ba 26%, O 23%"}, {"frequency_cm-1": 44, "symmetry": "Au (∥ b)", "relative_intensity": 0, "raman_active": false, "kinetic_energy": "O 42%, Na 39%, Ba 19%"}, {"frequency_cm-1": 63, "symmetry": "Bu (⊥ b)", "relative_intensity": 12, "raman_active": false, "kinetic_energy": "Na 32%, O 30%, Ba 26%"}, {"frequency_cm-1": 63, "symmetry": "Au (∥ b)", "relative_intensity": 11, "raman_active": false, "kinetic_energy": "O 31%, Ba 29%, Na 28%"}, {"frequency_cm-1": 67, "symmetry": "Bg", "relative_intensity": null, "raman_active": true, "kinetic_energy": "Na 92%"}, {"frequency_cm-1": 69, "symmetry": "Ag", "relative_intensity": null, "raman_active": true, "kinetic_energy": "Na 92%"}, {"frequency_cm-1": 99, "symmetry": "Ag", "relative_intensity": null, "raman_active": true, "kinetic_energy": "O 75%, V 19%"}, {"frequency_cm-1": 107, "symmetry": "Bg", "relative_intensity": null, "raman_active": true, "kinetic_energy": "O 92%", "motion": "turns VO₄ groups"}, {"frequency_cm-1": 151, "symmetry": "Bu (⊥ b)", "relative_intensity": 2, "raman_active": false, "kinetic_energy": "Ba 63%"}, {"frequency_cm-1": 156, "symmetry": "Bu (⊥ b)", "relative_intensity": 0, "raman_active": false, "kinetic_energy": "O 69%, Ba 19%", "motion": "turns VO₄ groups"}, {"frequency_cm-1": 158, "symmetry": "Au (∥ b)", "relative_intensity": 0, "raman_active": false, "kinetic_energy": "O 72%, Ba 17%", "motion": "turns VO₄ groups"}, {"frequency_cm-1": 162, "symmetry": "Ag", "relative_intensity": null, "raman_active": true, "kinetic_energy": "Na 73%, V 18%"}, {"frequency_cm-1": 171, "symmetry": "Ag", "relative_intensity": null, "raman_active": true, "kinetic_energy": "O 77%, V 23%"}, {"frequency_cm-1": 194, "symmetry": "Bu (⊥ b)", "relative_intensity": 8, "raman_active": false, "kinetic_energy": "Na 68%"}, {"frequency_cm-1": 214, "symmetry": "Au (∥ b)", "relative_intensity": 15, "raman_active": false, "kinetic_energy": "Fe 72%, O 22%"}, {"frequency_cm-1": 221, "symmetry": "Bu (⊥ b)", "relative_intensity": 11, "raman_active": false, "kinetic_energy": "Fe 72%, O 21%"}, {"frequency_cm-1": 231, "symmetry": "Ag", "relative_intensity": null, "raman_active": true, "kinetic_energy": "O 40%, V 38%, Na 22%", "motion": "shifts VO₄ groups"}, {"frequency_cm-1": 266, "symmetry": "Bg", "relative_intensity": null, "raman_active": true, "kinetic_energy": "O 98%", "motion": "bends VO₄ groups"}, {"frequency_cm-1": 272, "symmetry": "Bu (⊥ b)", "relative_intensity": 14, "raman_active": false, "kinetic_energy": "Fe 72%", "motion": "stretches Fe–O"}, {"frequency_cm-1": 328, "symmetry": "Au (∥ b)", "relative_intensity": 0, "raman_active": false, "kinetic_energy": "O 96%", "motion": "bends VO₄ groups"}, {"frequency_cm-1": 330, "symmetry": "Bu (⊥ b)", "relative_intensity": 0, "raman_active": false, "kinetic_energy": "O 95%", "motion": "bends VO₄ groups"}, {"frequency_cm-1": 346, "symmetry": "Ag", "relative_intensity": null, "raman_active": true, "kinetic_energy": "O 97%", "motion": "bends VO₄ groups"}, {"frequency_cm-1": 368, "symmetry": "Bg", "relative_intensity": null, "raman_active": true, "kinetic_energy": "O 92%", "motion": "bends VO₄ groups"}, {"frequency_cm-1": 379, "symmetry": "Bu (⊥ b)", "relative_intensity": 1, "raman_active": false, "kinetic_energy": "O 63%, V 34%", "motion": "bends VO₄ groups"}, {"frequency_cm-1": 381, "symmetry": "Au (∥ b)", "relative_intensity": 0, "raman_active": false, "kinetic_energy": "O 63%, V 34%", "motion": "bends VO₄ groups"}, {"frequency_cm-1": 390, "symmetry": "Ag", "relative_intensity": null, "raman_active": true, "kinetic_energy": "O 76%, V 22%", "motion": "bends VO₄ groups"}, {"frequency_cm-1": 390, "symmetry": "Bu (⊥ b)", "relative_intensity": 5, "raman_active": false, "kinetic_energy": "O 74%, V 24%", "motion": "bends VO₄ groups"}, {"frequency_cm-1": 416, "symmetry": "Ag", "relative_intensity": null, "raman_active": true, "kinetic_energy": "O 86%", "motion": "bends VO₄ groups"}, {"frequency_cm-1": 624, "symmetry": "Bg", "relative_intensity": null, "raman_active": true, "kinetic_energy": "V 58%, O 42%", "motion": "stretches V–O antisymmetrically"}, {"frequency_cm-1": 805, "symmetry": "Ag", "relative_intensity": null, "raman_active": true, "kinetic_energy": "O 67%, V 33%", "motion": "stretches V–O antisymmetrically"}, {"frequency_cm-1": 806, "symmetry": "Au (∥ b)", "relative_intensity": 100, "raman_active": false, "kinetic_energy": "O 69%, V 31%", "motion": "stretches V–O antisymmetrically"}, {"frequency_cm-1": 823, "symmetry": "Bu (⊥ b)", "relative_intensity": 94, "raman_active": false, "kinetic_energy": "O 69%, V 31%", "motion": "stretches V–O antisymmetrically"}, {"frequency_cm-1": 862, "symmetry": "Bu (⊥ b)", "relative_intensity": 53, "raman_active": false, "kinetic_energy": "O 76%, V 23%", "motion": "stretches V–O antisymmetrically"}, {"frequency_cm-1": 875, "symmetry": "Ag", "relative_intensity": null, "raman_active": true, "kinetic_energy": "O 93%", "motion": "stretches V–O"}, {"frequency_cm-1": 887, "symmetry": "Bu (⊥ b)", "relative_intensity": 15, "raman_active": false, "kinetic_energy": "O 91%", "motion": "stretches V–O"}, {"frequency_cm-1": 906, "symmetry": "Ag", "relative_intensity": null, "raman_active": true, "kinetic_energy": "O 73%, V 27%", "motion": "stretches V–O antisymmetrically"}]}}, "structure": {"cell": {"a": 9.767, "b": 5.564, "c": 7.066, "beta": 90.02}, "sites": [["Na", "4i", 0.3366, 0, 0.6624], ["Ba", "2a", 0, 0, 0], ["Fe", "2c", 0, 0, 0.5], ["V", "4i", 0.333, 0, 0.2273], ["O", "4i", 0.1692, 0, 0.3132], ["O", "4i", 0.335, 0, 0.9883], ["O", "8j", 0.085, 0.2517, 0.683]], "relaxed_in": "r²SCAN+U (U = 2.5 eV on Fe and 1 eV on V)", "starting_structure": "a measured one from the Crystallography Open Database"}, "ground_state": {"method": "r²SCAN+U", "program": "dft", "energy_above_hull_meV_per_atom": 0, "magnetic_order": "ferromagnetic", "kind_of_order_is_decided_in_this_method": false}, "notes_on_the_results": {"notes": ["The second strongest line, at 823 cm⁻¹, is 94% as strong as the strongest, so a small error could make them change places. No line or strength counts as a value, since the structure is unstable.", "The Born charges, as means over directions and each element's atoms, are 1.19 for Na, 2.74 for Ba, 2.78 for Fe, 3.48 for V and −1.86 for O. A line's dipole needn't follow from the mean Born charges, since their principal values run from −3.68 to −0.91 for O.", "An imaginary frequency means that in r²SCAN+U the crystal would distort along that vibration. Moving the atoms along the vibration at 133i cm⁻¹ would lower the space group to P-1.", "The remaining notes are on the crystal's structure and ground state.", "The crystal's structure is within 0.1 Å of space group P-3m1.", "The crystal's relaxation began in space group P-3m1 with 14 atoms in the primitive cell, and didn't keep that symmetry.", "The magnetic order is undecided, since the lowest states are too close to rank with confidence.", "The gap depends on the order: in r²SCAN+U and on the same k-points, another state, with opposed spins and no net moment, has a gap that is 0.07 eV wider."]}, "run_times": {"this_property": ["r²SCAN+U finite-difference Γ-point phonons with their ground state (14 atoms, 90 k-points, spin-polarised): 3.5 min on 16 vCPUs (AMD EPYC).", "r²SCAN+U single point with Berry-phase polarisation, 27 runs (14 atoms, 144 k-points, spin-polarised): 9 to 65 s each on 16 vCPUs, summing to 14 min.", "HSE06 single point (14 atoms, 24 k-points, spin-polarised): 92 s on 16 vCPUs (Intel Xeon).", "HSE06 DFPT permittivity and Born charges with their ground state (14 atoms, 24 k-points, further k-points of its own for the field's response, spin-polarised): 5.9 min on 16 vCPUs (Intel Xeon).", "Together these used 6.6 vCPU-hours."]}}